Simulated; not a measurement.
{"formula": "HfZrO4", "space_group": "P-1", "property": "a dopant's or impurity's charge states, levels and formation energy", "of": {"defect": "C on Hf's site"}, "series": ["Guests on Hf's site in HfZrO4 (P-1)", "C on Hf's site in different crystals"], "results": {"r²SCAN": {"method": {"name": "r²SCAN supercell at one k-point, searched from several starting structures in PBEsol, corrected for its size, and set against HSE06's band edges, with the energies of the states that are stable or nearly so from a larger supercell of 144 atoms", "program": "VASP 6.6.1 for the supercells and the alignment of the band edges, and our DFT code for the host's permittivities, gap in HSE06 and competing phases, with our own scripts for the search, the relaxations and the size correction", "known_error": "As it's run here, against 16 measured levels of s and p elements on a site (12 in Si or Ge), this method was 0.09 eV off on average, or 7% of the gap (34% at worst), where guessing mid-gap is 31% off. That passed our mark. It gave no value for 2 more. The tests of the method as it's run here weren't blind: the calculation, and our rules for which values count, were refined after results on those cases had been seen, though nothing was fitted to them. Formation energies were checked only for 8 interstitial 3d metals in Si, and were 0.43 eV (16%) from measured ones on average, and mostly too low.", "formation_energies": "They are VASP's, all lowered by 0.38 eV, which is our DFT code's difference from it on single points at a charge of 0, each with its own elements. That is because VASP's PAW files here are lighter. At a charge of +4 the shifted energy still lies about 0.19 eV above our DFT code's. The codes' difference can change with the guest's valence and bonds, so at another charge most of that shift may not apply."}, "values": {"host_band_gap_in_HSE06_eV": 5.38, "stable_charges": [0, -1, -2], "further_charges_may_be_stable": true, "transition_levels": [{"charges": "0/-1", "above_valence_band_eV": 4.34, "below_conduction_band_eV": 1.03}, {"charges": "-1/-2", "above_valence_band_eV": 4.55, "below_conduction_band_eV": 0.82}], "formation_energy_with_fermi_level_at_valence_band_top_eV": {"0": 2.0, "-1": 6.34, "-2": 10.89}, "formation_energy_with_fermi_level_in_mid_gap_eV": 2.0, "growth_for_these_energies": {"favours_the_defect": "most", "chemical_potentials_from_elements_at_0_K_eV": {"C": -1.89, "Hf": -9.21}, "in_equilibrium_with": ["solid CO₂ from the Materials Project", "solid HfO₂ from the Materials Project"]}, "unpaired_electrons": {"0": 0, "-1": 1, "-2": 0}}, "bader_charges": {"method": "Bader's partition of r²SCAN's density in our DFT code, on VASP's structures and spins, in units of e. They are usually much smaller than formal charges.", "by_the_cell's_charge": {"+4": {"guest": 2.34, "atom_that_it_replaces": 2.73, "nearest_neighbours": [{"element": "O", "count": 3, "mean_charge": -1.28, "in_the_perfect_crystal": -1.34}]}, "+3": {"guest": 2.37, "atom_that_it_replaces": 2.73, "nearest_neighbours": [{"element": "O", "count": 3, "mean_charge": -1.29, "in_the_perfect_crystal": -1.33}]}, "+1": {"guest": 2.36, "atom_that_it_replaces": 2.73, "nearest_neighbours": [{"element": "O", "count": 3, "mean_charge": -1.3, "in_the_perfect_crystal": -1.33}]}, "0": {"guest": 2.36, "atom_that_it_replaces": 2.73, "nearest_neighbours": [{"element": "O", "count": 3, "mean_charge": -1.3, "in_the_perfect_crystal": -1.33}]}, "−1": {"guest": 1.71, "atom_that_it_replaces": 2.73, "nearest_neighbours": [{"element": "O", "count": 3, "mean_charge": -1.28, "in_the_perfect_crystal": -1.33}]}, "−2": {"guest": 1.21, "atom_that_it_replaces": 2.73, "nearest_neighbours": [{"element": "O", "count": 2, "mean_charge": -1.34, "in_the_perfect_crystal": -1.33}]}}}, "second_code": {"method": "Our DFT code repeated the stable states in r²SCAN as single points on VASP's structures and spins, with its own PAW files and its own energies of the elements. It then searched each for a lower electronic state, with the spin free and the atoms held. The structures, the band edges, any change in a larger supercell and any hydrogen-like estimate are taken from the first calculation, so those aren't checked.", "levels_above_valence_band": {"(0/−1)": {"VASP_eV": 4.34, "dft_eV": 4.49, "difference_as_percent_of_the_gap": 2.6}, "(−1/−2)": {"VASP_eV": 4.55, "dft_eV": 4.58, "difference_as_percent_of_the_gap": 0.4}}, "formation_energy_from_the_elements_in_mid_gap": {"VASP_eV": 9.7, "dft_eV": 9.32, "difference_as_percent": -3.9}, "search_by_charge": {"+4": "It found no state more than 0.05 eV lower.", "+3": "It found no state more than 0.05 eV lower.", "+1": "It found no state more than 0.05 eV lower.", "0": "It found no state more than 0.05 eV lower.", "−1": "It found no state more than 0.05 eV lower.", "−2": "It found no state more than 0.05 eV lower."}}, "g0w0": {"method": "Our DFT code ran G₀W₀ from r²SCAN, without spin–orbit coupling, on the host's own cell, with a k-mesh of 3×3×3, and on the defect's closed shells, with the supercell's 72 sites and one k-point. A closed shell's quasiparticle gives the level with the atoms held, and our own code corrects that for the cell's size, taking its charge as a point. VASP's energy of the relaxation that follows is added where an electron leaves, and subtracted where one arrives. A level that takes several electrons at once is the mean of its steps. These levels weren't converged in the cell's size or checked against measurements, and a d or f level can depend strongly on the functional from which G₀W₀ starts.", "host's_gap_eV": 5.74, "levels": {"(0/−1)": {"r²SCAN's_level_as_percent_of_HSE06's_gap": 81, "G₀W₀'s_level_above_its_valence_band_eV": 4.77, "as_percent_of_its_gap": 83, "steps": [{"from_charge": 0, "to_charge": -1, "G₀W₀'s_level_with_the_atoms_held_eV": 5.83, "r²SCAN's_relaxation_energy_eV": 1.07, "change_in_a_larger_supercell_eV": 0.01}]}, "(−1/−2)": {"r²SCAN's_level_as_percent_of_HSE06's_gap": 85, "G₀W₀'s_level_above_its_valence_band_eV": 4.85, "as_percent_of_its_gap": 84, "steps": [{"from_charge": -2, "to_charge": -1, "G₀W₀'s_level_with_the_atoms_held_eV": 2.77, "r²SCAN's_relaxation_energy_eV": 2.1, "change_in_a_larger_supercell_eV": -0.02}]}}}}, "HSE06": {"method": {"name": "HSE06 supercell at one k-point, with the atoms relaxed from where r²SCAN left them after a search in PBEsol, and corrected for its size, with r²SCAN's changes of energy in a larger supercell of 144 atoms", "program": "Our DFT code, after the semilocal runs in VASP 6.6.1, with our own scripts for the search, the relaxations and the size correction", "known_error": "As it's run here, against 18 measured levels of s and p elements on a site (13 in Si or Ge), this method was 0.08 eV off on average, or 9% of the gap (36% at worst), and mostly too high, where guessing mid-gap is 32% off. That passed our mark. The tests of the method as it's run here weren't blind: the calculation, and our rules for which values count, were refined after results on those cases had been seen, though nothing was fitted to them."}, "values": {"host_band_gap_eV": 5.45, "stable_charges": null, "transition_levels": [{"charges": "+2/+1", "above_valence_band_eV": null, "below_conduction_band_eV": null}, {"charges": "+1/0", "above_valence_band_eV": null, "below_conduction_band_eV": null}, {"charges": "0/-1", "above_valence_band_eV": 4.71, "below_conduction_band_eV": 0.74}, {"charges": "-1/-2", "above_valence_band_eV": 4.74, "below_conduction_band_eV": 0.71}]}}, "DD-RSH-CAM": {"method": {"name": "DD-RSH-CAM supercell at one k-point, with the atoms relaxed from where r²SCAN left them after a search in PBEsol, and corrected for its size, with r²SCAN's changes of energy in a larger supercell of 144 atoms", "program": "Our DFT code, after the semilocal runs in VASP 6.6.1, with our own scripts for the search, the relaxations and the size correction", "known_error": "As it's run here, against 16 measured levels of s and p elements on a site (13 in Si or Ge), this method was 0.10 eV off on average, or 10% of the gap (42% at worst), and mostly too high, where guessing mid-gap is 31% off. That passed our mark. It gave no value for 2 more. The tests of the method as it's run here weren't blind: the calculation, and our rules for which values count, were refined after results on those cases had been seen, though nothing was fitted to them."}, "values": {"host_band_gap_eV": 6.53, "stable_charges": null, "transition_levels": [{"charges": "+1/0", "above_valence_band_eV": null, "below_conduction_band_eV": null}, {"charges": "0/-2", "above_valence_band_eV": 5.5, "below_conduction_band_eV": 1.03}]}}}, "formation_energy_from_the_elements_in_mid_gap": {"about": "The guest comes from its element at 0 K, and any atom that it replaces returns to its own, so no compound limits their chemical potentials. The Fermi level is in the middle of HSE06's gap, and each method has its own lowest charge there. The elements have r²SCAN's structures and magnetic orders in each method, but for weak moments and moves worth under 0.05 eV, and any change that r²SCAN found in a larger supercell is added in each. Unless it's noted otherwise, the r²SCAN and rev-vdW-DF2 values are VASP's, shifted by our DFT code's difference from it on single points in r²SCAN. The HSE06 value comes from the same code and supercells as its levels, with no dispersion forces. The rev-vdW-DF2 value comes from single points in VASP on r²SCAN's structures and spins, at each charge within 0.5 eV of the lowest in r²SCAN. HSE06's and rev-vdW-DF2's formation energies haven't been checked against measurements. HSE06's value rests on elemental Hf, and a hybrid is poorly suited to a metal with partly filled d bands. The shift of VASP's values is 0.38 eV downwards.", "r²SCAN": {"program": "VASP, shifted towards our DFT code", "charge": 0, "energy_eV": 9.32}, "HSE06": {"program": "our DFT code", "charge": 0, "energy_eV": 8.88, "by_charge_with_fermi_level_at_valence_band_top_eV": {"0": 8.88, "−1": 13.59, "−2": 18.33}}, "rev-vdW-DF2": {"program": "VASP, shifted towards our DFT code", "charge": 0, "energy_eV": 8.85}, "agreement": {"on_the_sign": "they agree", "spread_eV": 0.47, "spread_as_percent_of_the_mean_size": 5}}, "explaining_quantities": {"about": "These are for the first supercell, and the charges that came out stable, except those whose energy is only an estimate. Each functional relaxes from the last one's structure, and stops once it's predicted to gain under 8 meV more (16 in r²SCAN, after its first step), so distances may be a few hundredths of an Å off its own minimum, or still the last one's. One k-point can split bonds that should be equal, by as much as 6% for a soft centre in a narrow gap, and so a splitting of that size doesn't show a real distortion. A guest's move off its site may be false too. Orbitals are Kohn–Sham ones at the supercell's one k-point, which misses the band edges, and count from that functional's own valence-band top with no correction for the cell's charge, so they aren't transition levels. The nearest atoms needn't all be bonded.", "host_band_edges_on_r²SCAN's_structure_with_the_mean_potentials_aligned": {"r²SCAN": {"valence_band_top_eV": 0.0, "conduction_band_bottom_eV": 4.29}, "HSE06": {"valence_band_top_eV": -0.7, "conduction_band_bottom_eV": 4.68}}, "host_static_permittivity_in_r²SCAN_principal_values": [15.5, 19.6, 21.4], "r²SCAN": {"moments_and_shares": "within VASP's atomic spheres", "nearest_atoms_of_the_replaced_atom_Å": {"O": [2.04, 2.05, 2.13, 2.14, 2.15, 2.23, 2.25]}, "by_charge": {"+4": {"is_settled": false, "nearest_atoms_Å": {"O": [1.27, 1.31, 1.31, 2.27, 2.88, 2.95], "Zr": [2.64]}, "guest_off_its_site_Å": 1.23, "largest_move_of_a_host_atom_Å": 1.77, "the_cell's_moment_μB": 0, "highest_filled_orbital": {"eV": 0.0, "percent_on_the_guest": 0}, "lowest_empty_orbital": {"eV": 3.37, "percent_on_the_guest": 0}}, "+3": {"is_settled": false, "nearest_atoms_Å": {"O": [1.28, 1.29, 1.31, 2.58, 2.69], "Hf": [2.59], "Zr": [2.97]}, "guest_off_its_site_Å": 1.35, "largest_move_of_a_host_atom_Å": 1.15, "the_cell's_moment_μB": 1, "moment_on_the_guest_μB": 0.0, "highest_filled_orbital": {"eV": -0.14, "percent_on_the_guest": 0}, "lowest_empty_orbital": {"eV": 0.55, "percent_on_the_guest": 0}}, "+1": {"is_settled": false, "nearest_atoms_Å": {"O": [1.28, 1.28, 1.32, 2.56, 3.12], "Hf": [2.58], "Zr": [2.99]}, "guest_off_its_site_Å": 1.32, "largest_move_of_a_host_atom_Å": 0.36, "the_cell's_moment_μB": 1, "moment_on_the_guest_μB": 0.0, "highest_filled_orbital": {"eV": -0.06, "percent_on_the_guest": 0}, "lowest_empty_orbital": {"eV": 0.78, "percent_on_the_guest": 0}}, "0": {"nearest_atoms_Å": {"O": [1.28, 1.28, 1.32, 2.56, 3.14], "Hf": [2.58], "Zr": [2.99]}, "guest_off_its_site_Å": 1.31, "largest_move_of_a_host_atom_Å": 0.36, "the_cell's_moment_μB": 0, "highest_filled_orbital": {"eV": -0.03, "percent_on_the_guest": 0}, "lowest_empty_orbital": {"eV": 4.3, "percent_on_the_guest": 10}}, "-1": {"nearest_atoms_Å": {"O": [1.36, 1.37, 1.4, 2.87, 3.0, 3.11], "Hf": [2.66]}, "guest_off_its_site_Å": 1.05, "largest_move_of_a_host_atom_Å": 0.37, "the_cell's_moment_μB": 1, "moment_on_the_guest_μB": 0.43, "highest_filled_orbital": {"eV": 2.46, "percent_on_the_guest": 42}, "lowest_empty_orbital": {"eV": 4.45, "percent_on_the_guest": 3}}, "-2": {"no_atom_moved_in_this_functional": true, "nearest_atoms_Å": {"O": [1.34, 1.37, 2.39, 2.74, 2.84, 3.16], "Hf": [2.95]}, "guest_off_its_site_Å": 0.89, "largest_move_of_a_host_atom_Å": 0.44, "the_cell's_moment_μB": 0, "highest_filled_orbital": {"eV": 2.36, "percent_on_the_guest": 48}, "lowest_empty_orbital": {"eV": 4.47, "percent_on_the_guest": 4}}}}, "HSE06": {"moments_and_shares": "Hirshfeld's and Voronoi's, in our DFT code", "nearest_atoms_of_the_replaced_atom_Å": {"O": [2.05, 2.06, 2.14, 2.14, 2.16, 2.24, 2.25]}, "by_charge": {"+4": {"is_settled": false, "nearest_atoms_Å": {"O": [1.26, 1.29, 1.29, 2.32, 2.89, 2.98], "Zr": [2.63]}, "guest_off_its_site_Å": 1.25, "largest_move_of_a_host_atom_Å": 1.79, "the_cell's_moment_μB": 0, "highest_filled_orbital": {"eV": 0.09, "percent_on_the_guest": 0}, "lowest_empty_orbital": {"eV": 5.17, "percent_on_the_guest": 0}}, "+2": {"is_settled": false, "nearest_atoms_Å": {"O": [1.27, 1.28, 1.3, 2.59, 2.75], "Hf": [2.59], "Zr": [2.97]}, "guest_off_its_site_Å": 1.33, "largest_move_of_a_host_atom_Å": 1.1, "the_cell's_moment_μB": 0, "highest_filled_orbital": {"eV": 0.13, "percent_on_the_guest": 0}, "lowest_empty_orbital": {"eV": 5.25, "percent_on_the_guest": 0}}, "+1": {"is_settled": false, "nearest_atoms_Å": {"O": [1.27, 1.28, 1.3, 2.58, 3.12], "Hf": [2.58], "Zr": [2.98]}, "guest_off_its_site_Å": 1.32, "largest_move_of_a_host_atom_Å": 0.39, "the_cell's_moment_μB": 1, "moment_on_the_guest_μB": 0.0, "highest_filled_orbital": {"eV": -0.06, "percent_on_the_guest": 0}, "lowest_empty_orbital": {"eV": 2.32, "percent_on_the_guest": 0}}, "0": {"is_settled": false, "nearest_atoms_Å": {"O": [1.27, 1.28, 1.3, 2.57, 3.13], "Hf": [2.58], "Zr": [2.99]}, "guest_off_its_site_Å": 1.31, "largest_move_of_a_host_atom_Å": 0.38, "the_cell's_moment_μB": 0, "highest_filled_orbital": {"eV": -0.04, "percent_on_the_guest": 0}, "lowest_empty_orbital": {"eV": 5.55, "percent_on_the_guest": 8}}, "-1": {"is_settled": false, "nearest_atoms_Å": {"O": [1.36, 1.37, 1.4, 2.89, 3.0, 3.09], "Hf": [2.66]}, "guest_off_its_site_Å": 1.04, "largest_move_of_a_host_atom_Å": 0.38, "the_cell's_moment_μB": 1, "moment_on_the_guest_μB": 0.57, "highest_filled_orbital": {"eV": 2.67, "percent_on_the_guest": 48}, "lowest_empty_orbital": {"eV": 5.62, "percent_on_the_guest": 6}}, "-2": {"is_settled": false, "nearest_atoms_Å": {"O": [1.33, 1.37, 2.42, 2.74, 2.83], "Hf": [2.95], "Zr": [3.17]}, "guest_off_its_site_Å": 0.9, "largest_move_of_a_host_atom_Å": 0.45, "the_cell's_moment_μB": 0, "highest_filled_orbital": {"eV": 2.45, "percent_on_the_guest": 56}, "lowest_empty_orbital": {"eV": 5.65, "percent_on_the_guest": 4}}}}, "DD-RSH-CAM": {"moments_and_shares": "Hirshfeld's and Voronoi's, in our DFT code", "nearest_atoms_of_the_replaced_atom_Å": {"O": [2.05, 2.06, 2.13, 2.14, 2.15, 2.26, 2.26]}, "by_charge": {"+4": {"is_settled": false, "nearest_atoms_Å": {"O": [1.25, 1.28, 1.28, 2.36, 2.9, 3.03], "Zr": [2.63]}, "guest_off_its_site_Å": 1.28, "largest_move_of_a_host_atom_Å": 1.8, "the_cell's_moment_μB": 0, "highest_filled_orbital": {"eV": 0.07, "percent_on_the_guest": 0}, "lowest_empty_orbital": {"eV": 6.4, "percent_on_the_guest": 0}}, "+3": {"is_settled": false, "nearest_atoms_Å": {"O": [1.26, 1.27, 1.28, 2.57, 2.66], "Hf": [2.57], "Zr": [2.94]}, "guest_off_its_site_Å": 1.38, "largest_move_of_a_host_atom_Å": 1.26, "the_cell's_moment_μB": 1, "moment_on_the_guest_μB": 0.0, "highest_filled_orbital": {"eV": -0.13, "percent_on_the_guest": 0}, "lowest_empty_orbital": {"eV": 3.94, "percent_on_the_guest": 0}}, "+1": {"is_settled": false, "nearest_atoms_Å": {"O": [1.26, 1.27, 1.28, 2.57, 3.13], "Hf": [2.56], "Zr": [2.96]}, "guest_off_its_site_Å": 1.34, "largest_move_of_a_host_atom_Å": 0.42, "the_cell's_moment_μB": 1, "moment_on_the_guest_μB": 0.0, "highest_filled_orbital": {"eV": -0.06, "percent_on_the_guest": 0}, "lowest_empty_orbital": {"eV": 3.83, "percent_on_the_guest": 0}}, "0": {"is_settled": false, "nearest_atoms_Å": {"O": [1.25, 1.26, 1.28, 2.56, 3.15], "Hf": [2.56], "Zr": [2.97]}, "guest_off_its_site_Å": 1.33, "largest_move_of_a_host_atom_Å": 0.41, "the_cell's_moment_μB": 0, "highest_filled_orbital": {"eV": -0.04, "percent_on_the_guest": 0}, "lowest_empty_orbital": {"eV": 6.65, "percent_on_the_guest": 4}}, "-2": {"is_settled": false, "nearest_atoms_Å": {"O": [1.31, 1.34, 2.46, 2.78, 2.85], "Hf": [2.96], "Zr": [3.15]}, "guest_off_its_site_Å": 0.96, "largest_move_of_a_host_atom_Å": 0.5, "the_cell's_moment_μB": 0, "highest_filled_orbital": {"eV": 2.79, "percent_on_the_guest": 58}, "lowest_empty_orbital": {"eV": 6.73, "percent_on_the_guest": 3}}}}}, "structure": {"host": {"relaxed_in": "r²SCAN", "relaxed_by": "our DFT code", "cell": {"a": 5.133, "b": 5.204, "c": 5.312, "alpha": 89.89, "beta": 80.57, "gamma": 89.85}, "sites": [["Hf", "2i", 0.2229, 0.4587, 0.2084], ["Zr", "2i", 0.2246, 0.0427, 0.7095], ["O", "2i", 0.0505, 0.7554, 0.9784], ["O", "2i", 0.052, 0.7403, 0.4782], ["O", "2i", 0.4289, 0.167, 0.3435], ["O", "2i", 0.4318, 0.3345, 0.8447]], "starting_structure": "an ordered model of a disordered alloy, made by putting other elements into a structure from the Materials Project or the Crystallography Open Database and relaxing it with the learned potential PET-OMat"}, "defect_in_r²SCAN": {"supercell_vectors_Å": [[-6.006, 5.199, -5.218], [-6.042, -5.209, -5.214], [-3.35, 0.023, 10.493]], "the_16_nearest_atoms_from_the_guest_by_charge_Å": {"+4, not settled": [["O", 0.67, -0.32, 1.02], ["O", 0.57, 0.34, -1.13], ["O", -1.28, -0.24, -0.19], ["O", -0.36, 2.19, 0.46], ["Zr", -0.76, -1.31, -2.16], ["O", -1.63, -0.13, 2.38], ["O", -1.31, 2.58, -0.6], ["O", -1.5, -2.67, -0.69], ["Zr", 2.65, -1.56, 0.91], ["Zr", -2.6, -1.59, 1.05], ["O", -0.95, 2.57, 1.71], ["Hf", 2.25, 1.45, -1.82], ["O", 3.21, -0.04, -0.49], ["O", 1.34, -2.97, 0.2], ["Zr", -0.02, -1.09, 3.19], ["O", 0.98, -2.24, -2.39]], "+3, not settled": [["O", 0.54, 1.15, 0.15], ["O", -0.04, -0.92, 0.9], ["O", -0.31, -0.29, -1.24], ["O", 2.39, -0.69, -0.67], ["Hf", 1.39, 0.93, -1.98], ["O", -1.98, 0.81, 1.62], ["Zr", 1.83, -2.22, 0.76], ["O", -2.91, -0.75, -0.78], ["O", -2.47, -0.4, 2.0], ["O", -2.4, 2.16, -0.85], ["Zr", -1.74, -1.77, -2.24], ["O", 0.11, 2.38, -2.49], ["O", 2.78, -0.59, 1.95], ["O", 2.75, 2.0, -0.88], ["Zr", -0.7, -1.78, 3.02], ["Zr", 1.7, 3.12, 0.78]], "+1, not settled": [["O", -0.02, -0.91, 0.9], ["O", 0.51, 1.17, 0.15], ["O", -0.31, -0.3, -1.24], ["O", 2.38, -0.69, -0.65], ["Hf", 1.41, 0.91, -1.96], ["Zr", 1.81, -2.25, 0.77], ["O", -2.92, -0.76, -0.81], ["O", -2.38, -0.7, 2.15], ["O", -2.42, 2.1, -0.93], ["Zr", -1.73, -1.77, -2.24], ["O", 0.11, 2.32, -2.51], ["O", -2.03, 2.02, 1.92], ["O", 2.8, -0.59, 1.97], ["O", 2.76, 1.98, -0.84], ["Zr", -0.79, -1.73, 3.02], ["Zr", 1.72, 3.11, 0.8]], "0": [["O", -0.03, -0.9, 0.91], ["O", 0.53, 1.16, 0.14], ["O", -0.31, -0.3, -1.24], ["O", 2.38, -0.71, -0.65], ["Hf", 1.42, 0.89, -1.96], ["Zr", 1.8, -2.27, 0.76], ["O", -2.93, -0.78, -0.82], ["O", -2.41, -0.73, 2.14], ["O", -2.43, 2.07, -0.95], ["O", -1.91, 2.0, 1.9], ["Zr", -1.74, -1.78, -2.25], ["O", 0.11, 2.29, -2.52], ["O", 2.8, -0.61, 1.97], ["O", 2.77, 1.97, -0.85], ["Zr", -0.82, -1.72, 3.01], ["Zr", 1.73, 3.1, 0.8]], "-1": [["O", 0.28, -1.01, 0.87], ["O", 0.84, 1.09, 0.03], ["O", -0.07, -0.43, -1.34], ["Hf", 1.61, 0.75, -1.99], ["O", 2.66, -0.81, -0.74], ["O", -2.72, -0.87, -0.91], ["O", -2.2, -0.81, 2.05], ["Zr", 2.0, -2.32, 0.65], ["O", -1.69, 1.92, 1.82], ["O", -2.21, 1.99, -1.04], ["Zr", -1.47, -1.82, -2.32], ["Zr", -0.56, -1.78, 2.87], ["O", 0.34, 2.2, -2.61], ["Zr", 1.93, 2.93, 0.69], ["O", 3.05, -0.7, 1.89], ["O", 1.24, 2.29, 2.57]], "-2": [["O", 0.45, -1.17, 0.47], ["O", 1.05, 0.81, -0.34], ["O", -0.02, -0.63, -2.31], ["O", -1.6, 1.72, 1.4], ["O", -2.1, -1.06, 1.61], ["Hf", 1.61, 0.44, -2.44], ["O", -2.12, 1.79, -1.51], ["O", -2.65, -1.1, -1.37], ["Zr", -0.45, -2.02, 2.43], ["O", 2.76, -1.07, -1.23], ["O", 1.35, 2.07, 2.13], ["O", 0.81, -0.53, 3.13], ["Zr", 2.12, -2.55, 0.2], ["Zr", 2.08, 2.69, 0.23], ["O", 3.17, -0.94, 1.43], ["O", 0.47, 2.04, -3.04]]}}}, "notes": {"on all the methods": ["Charges from +4 to −2 were calculated, in a supercell of 72 atoms whose images lie 9.5 Å apart. There, at one mean-value k-point, away from Γ, VASP relaxed 178 defect structures with PBEsol, and then, with r²SCAN, the best at each charge that the defect held. A relaxation stops, often at its first step in the second functional, once it is predicted to gain under 4 meV more in the first or 8 meV in the second (16 after its first step), and that gain is counted. One that runs out of steps may have up to 50 meV left. The size correction (after Kumagai and Oba) uses a static permittivity of 16 to 21 by axis. Of the structures in PBEsol, 84 began from random distortions, at charges of +4, +3, +2, +1, 0, −1 and −2, and 26 of these came to no usable end. Where PBEsol left other forms near the best there, the lowest few were relaxed in r²SCAN too. Last, 16 in PBEsol began from the best structure of a nearby charge. That stage, with its finds carried to nearby charges, lowered the first supercell's own state by 0.46 eV at +4. Since the first supercell's size can decide between close structures, one more of them, at a charge of +3, was relaxed in r²SCAN in a larger one too. No clearly lower state came of that.", "An electron that might trap itself beside it wasn't sought.", "Only the nearest neighbours are listed, so longer bonds may be left out.", "Every value leaves out spin–orbit coupling, which in r²SCAN hardly changes the host's gap.", "The host was relaxed with its symmetry kept. On a coarser k-mesh that both codes took, VASP's gap with the supercell's PAW files differs from our DFT code's in HSE06 by −0.027 eV (−0.5%), and in DD-RSH-CAM by −0.047 eV (−0.7%). The conduction-band bottom is set by our DFT code's gap, so depths below it from VASP's cells would change by as much against VASP's own.", "DD-RSH-CAM's share of exact exchange comes from the electronic permittivity in r²SCAN, and wasn't made self-consistent. Fitted to the screening in the random-phase approximation on r²SCAN's bands, its inverse range is 1.49 Å⁻¹.", "The search can still miss a lower structure. In 91 settled defects of a random sample, twelve further random starting structures at each charge that they held lowered the least energy at some Fermi level by over 0.1 eV in 11, in r²SCAN's first supercell. The median of those falls was 0.4 eV (17% of the gap), and the largest 1.9 eV. Counting unstable charges too, 27 of 424 states fell by over 0.1 eV. This record's values include no such further random structures.", "At a charge of +4, the stage with random starts replaced the search's earlier state, for a gain of under 0.5 eV. That earlier state didn't go on to any larger supercell or hybrid, where it could be the lower. ", "To scale any error here, 0.1 eV is 1.9% of this crystal's gap in HSE06. The tests and other runs of ours that the methods' notes cite mostly used earlier builds of the programs."], "on r²SCAN": ["Aligned by the mean electrostatic potential, HSE06's valence-band top lies 0.70 eV below r²SCAN's, and its conduction-band bottom 0.39 eV above r²SCAN's, whose gap is 4.29 eV with the supercell's settings. Unless it is said below, a deep level stays put while those edges move, so its depth changes by that edge's shift.", "With r²SCAN, VASP also relaxed the states that are stable or nearly so in a larger supercell, of 144 atoms whose images lie 12.4 Å apart, and corrected them likewise. That changed their energies by +0.16 eV at +4, +0.33 eV at +3, +0.18 eV at +2, +0.08 eV at +1, +0.09 eV at 0, +0.10 eV at −1 and +0.08 eV at −2. The results include those changes, while the structures and the relaxation that follows a capture are the first cell's. Any other charge takes the change of the nearest one that was repeated. Not all of that is settled. A still larger cell might move (+4/+3) and (+3/+1) by up to as much again, either way.", "At a charge of 0, it has 3 O at 1.28 to 1.32 Å, where Hf had 7 O at 2.04 to 2.25 Å (of which 4 O are now 3.14 to 3.36 Å away), and lies 1.3 Å off the site. At a charge of −1, with one unpaired electron and 63% of the atoms' spin on one C, it has 3 O at 1.36 to 1.40 Å, where Hf had 7 O at 2.04 to 2.25 Å (of which 4 O are now 3.00 to 3.15 Å away), and lies 1.0 Å off the site. At a charge of +1, with one unpaired electron and 83% of the atoms' spin on two O, it has 3 O at 1.28 to 1.32 Å, where Hf had 7 O at 2.04 to 2.25 Å (of which 4 O are now 3.12 to 3.45 Å away), and lies 1.3 Å off the site. At a charge of −2, it has 2 O at 1.34 to 1.37 Å, where Hf had 7 O at 2.04 to 2.25 Å (of which 5 O are now 2.39 to 3.18 Å away), and lies 0.9 Å off the site. At a charge of +3, with one unpaired electron and 84% of the atoms' spin on two O, it has 3 O at 1.28 to 1.31 Å, where Hf had 7 O at 2.04 to 2.25 Å (of which 4 O are now 2.69 to 3.34 Å away), and lies 1.4 Å off the site, and one O atom has moved 1.2 Å off its site, and two O have formed a bond of 1.37 Å.", "Of that relaxation, 0.33 eV is the correction for the cell's size, mostly for the ions' polarisation beyond it. The motion and its forces are only those within the cell. By the forces that set off that motion, the phonons' mean energy is 94 meV, and so the Huang–Rhys factor is 22. The two states' parabolas cross 0.66 eV up, which is the classical barrier to capture without light. Any error in HSE06's gap passes into these energies. Stiff modes rule the phonons' mean energy, so the Huang–Rhys factor is a lower bound. The hole is taken from its band's edge, though by this method it first traps itself in this crystal, by 0.35 eV, which would lower the zero-phonon line by as much. In our tests of an earlier version of this method in GaN, emission peaks were 0.15 to 0.9 eV too low, or 4 to 26% of its gap.", "At a charge of +1, but for the move of the valence-band top to HSE06's, holes are bound hardly more deeply than in the perfect crystal, if at all, and may lie on the host. So that charge isn't counted. At a charge of +3, some of the holes are in a bond between the host's own O atoms. In r²SCAN the lowest such bond that we found in the perfect crystal, calculated likewise, has its own level (+2/0) 0.42 eV above the valence-band top. The defect's state in r²SCAN lies about as low as it would with such holes in such bonds far away, so they are taken as the host's, and that method counts no charge from +3 up. Whether a charge more positive than 0 is stable isn't known, since that turns on an energy that this method can't give.", "These numbers aren't settled, and are only for information. With the Fermi level at the valence-band top, the formation energy came out at 0.03 eV at a charge of +4, 0.31 eV at +3, 0.76 eV at +2 and 1.18 eV at +1. Counted from the valence-band top, the runs put the level (+4/+3) at 0.27 eV, the level (+3/+1) at 0.43 eV and the level (+1/0) at 0.82 eV.", "O₂ is taken as no richer than at 1000 K and 1 bar, and all else is at 0 K.", "The charge −1 is stable by only 0.11 eV, which is within this method's error, so it may not be stable at all. HSE06 often makes so wide a gap too narrow, by a few tenths of an eV or, in the widest, by over 2 eV, so levels may lie further from one edge or both than is given, and one just inside the true gap may be missed. The edges' error also passes into the formation energies of charged states, and of those with a shallow or localised carrier.", "The chemical potentials rest on energies at 0 K in r²SCAN, by our DFT code, of the elements, the host and any competing phases, each relaxed within its symmetry and searched for lower magnetic states in small cells. Those phases were picked from lists of known and predicted crystals by earlier calculations and learned potentials' estimates, so one may have been missed. Unmeasured cells that seem to be only the host with a little of the guest weren't counted.", "The formation energy depends only on the difference between the two chemical potentials, and other pairs may give the same.", "The potentials depend on a compound that is made of molecules, and is counted as a solid at 0 K. If it's a gas in a real growth, the defect's cost could differ by an eV or more.", "Between the charges +4 and +3 this C's Bader charge changes by only 0.03 e, so the carriers that make that difference probably lie mostly on the host's atoms.", "Between the charges +3 and +1 this C's Bader charge changes by only 0.01 e, so the carriers that make that difference probably lie mostly on the host's atoms.", "Between the charges +1 and 0 this C's Bader charge changes by only 0.01 e, so the carriers that make that difference probably lie mostly on the host's atoms."], "on HSE06": ["Our DFT code then relaxed the perfect cell and seven of the defect's structures in HSE06, on the same lattice. The perfect cell's atoms moved by up to 0.02 Å, which gained 0.10 eV, and the defect's structures were given the same moves beforehand. The valence-band top and the gap of 5.45 eV are HSE06's by our DFT code for the crystal's own cell, whose atoms were relaxed likewise, but on a k-mesh and with its symmetry kept. That widened the gap by 0.07 eV.", "The study in r²SCAN has these doubts. At a charge of +1, but for the move of the valence-band top to HSE06's, holes are bound hardly more deeply than in the perfect crystal, if at all, and may lie on the host. So that charge isn't counted. At a charge of +3, some of the holes are in a bond between the host's own O atoms. In r²SCAN the lowest such bond that we found in the perfect crystal, calculated likewise, has its own level (+2/0) 0.42 eV above the valence-band top. The defect's state in r²SCAN lies about as low as it would with such holes in such bonds far away, so they are taken as the host's, and that method counts no charge from +3 up. Whether a charge more positive than 0 is stable isn't known, since that turns on an energy that this method can't give. The hybrid started only from its structures, so a level beside a charge of +1 isn't settled here either.", "At a charge of +4, some of the holes are in a bond between the host's own O atoms. In HSE06 the lowest such bond that we found in the perfect crystal, calculated likewise, has its own level (+2/0) 0.58 eV above the valence-band top. The defect's state in HSE06 lies only 0.05 eV lower than it would with such holes in such bonds far away, so they are taken as the host's, and that method counts no charge from +4 up. Whether a charge more positive than +2 is stable isn't known.", "At each structure's end our DFT code searched for a lower electronic state, with the net spin free. The atoms were held in that search, so it can miss a state that is lower only once they have moved. For the states that count it found none more than 0.03 eV lower.", "With r²SCAN, VASP also relaxed the states that are stable or nearly so in a larger supercell, of 144 atoms whose images lie 12.4 Å apart, and corrected them likewise. That changed their energies by +0.16 eV at +4, +0.33 eV at +3, +0.18 eV at +2, +0.08 eV at +1, +0.09 eV at 0, +0.10 eV at −1 and +0.08 eV at −2. HSE06 wasn't run in that cell, and its energies at those charges are given the same changes. A still larger cell might move a level by up to as much again, either way. Any other charge takes the change of the nearest one that was repeated.", "As the Fermi level rises through the gap, the defect's charge seems to go from +4 to +2, then +1, then 0, then −1, then −2. (+4/+2) isn't settled, and came out 0.61 eV above the valence-band top and 4.84 eV below the conduction-band bottom. It takes more than one electron at once, but there the charge +3 lies 0.02 eV higher, so near that a negative U isn't shown. (+2/+1) isn't settled, and came out 0.70 eV above the valence-band top and 4.75 eV below the conduction-band bottom. (+1/0) isn't settled, and came out 0.79 eV above the valence-band top and 4.66 eV below the conduction-band bottom. (0/−1) lies 4.71 eV above the valence-band top and 0.74 eV below the conduction-band bottom. (−1/−2) lies 4.74 eV above the valence-band top and 0.71 eV below the conduction-band bottom.", "Not all of that study's levels are settled.", "At a charge of 0, it has 3 O at 1.27 to 1.30 Å, where Hf had 7 O at 2.05 to 2.25 Å (of which 4 O are now 3.13 to 3.37 Å away), and lies 1.3 Å off the site. At a charge of +1, with one unpaired electron and 92% of the atoms' spin on two O, it has 3 O at 1.27 to 1.30 Å, where Hf had 7 O at 2.05 to 2.25 Å (of which 4 O are now 3.12 to 3.43 Å away), and lies 1.3 Å off the site. At a charge of −1, with one unpaired electron and 57% of the atoms' spin on one C, it has 3 O at 1.36 to 1.40 Å, where Hf had 7 O at 2.05 to 2.25 Å (of which 4 O are now 3.00 to 3.17 Å away), and lies 1.0 Å off the site. At a charge of +2, it has 3 O at 1.27 to 1.30 Å, where Hf had 7 O at 2.05 to 2.25 Å (of which 4 O are now 2.75 to 3.37 Å away), and lies 1.3 Å off the site, and one O atom has moved 1.1 Å off its site, and two O have formed a bond of 1.47 Å. At a charge of −2, it has 2 O at 1.33 to 1.37 Å, where Hf had 7 O at 2.05 to 2.25 Å (of which 5 O are now 2.42 to 3.20 Å away), and lies 0.9 Å off the site.", "The defect's own relaxation in HSE06 gained 0.10 eV at +4, 0.15 eV at +3, 0.07 eV at +2, 0.08 eV at +1, 0.05 eV at 0, 0.02 eV at −1 and 0.03 eV at −2.", "The following capture's numbers are only for information, and aren't settled, since its level isn't. At a charge of +1 the defect can capture an electron from the conduction-band bottom, which frees 4.66 eV. The atoms then move, by 2.9 amu^½ Å in mass-weighted distance, and give 1.55 eV to phonons, so the emission peaks at 3.11 eV. Of that relaxation, 0.28 eV is the correction for the cell's size, mostly for the ions' polarisation beyond it. The motion and its forces are only those within the cell. By the forces that set off that motion, the phonons' mean energy is 63 meV, and so the Huang–Rhys factor is 25. That makes the band 0.73 eV wide at half its height in the cold, and 0.80 eV at 300 K. The two states' parabolas cross 1.6 eV up, which is the classical barrier to capture without light. Any error in HSE06's gap passes into these energies.", "The charge −1 is stable by only 0.02 eV, which is within this method's error, so it may not be stable at all. HSE06 often makes so wide a gap too narrow, by a few tenths of an eV or, in the widest, by over 2 eV, so levels may lie further from one edge or both than is given, and one just inside the true gap may be missed.", "The search can miss holes that are trapped on separate anions, and the hybrid was given a further start for them only where its notes say so, on one choice of atoms. So a state with several holes may lie lower than any here, by some tenths of an eV or more, which would move or add levels on the valence band's side.", "At a charge of +2, some of the holes are in a bond between the host's own O atoms. In HSE06 the lowest such bond that we found in the perfect crystal, calculated likewise, has its own level (+2/0) 0.58 eV above the valence-band top.", "This C has no valence electron left to give once the defect's charge is 0, so at +2 the further holes are on the host's atoms."], "on DD-RSH-CAM": ["Our DFT code then relaxed the perfect cell and seven of the defect's structures in DD-RSH-CAM, on the same lattice. The perfect cell's atoms moved by up to 0.06 Å, which gained 0.20 eV, and the defect's structures were given the same moves beforehand. The valence-band top and the gap of 6.53 eV are DD-RSH-CAM's by our DFT code for the crystal's own cell, whose atoms were relaxed likewise, but on a k-mesh and with its symmetry kept. That widened the gap by 0.14 eV. DD-RSH-CAM's share of exact exchange falls from 100% at short range to 21% at long range, which is the inverse of the crystal's electronic permittivity, and is half way between at 0.3 Å. Where a band edge is made of d levels whose shell isn't full, DD-RSH-CAM's gap can be far too wide: by 1 to 3 eV in the monoxides from MnO to NiO (Liu et al., 2020, J. Phys.: Condens. Matter 32, 015502). In our tests it is 0.7 eV too wide in TiO₂, whose shell is empty, and in LiCoO₂, whose cobalt has no moment, it is 6.5 eV where HSE06 gives 4.2.", "The study in r²SCAN has these doubts. At a charge of +1, but for the move of the valence-band top to HSE06's, holes are bound hardly more deeply than in the perfect crystal, if at all, and may lie on the host. So that charge isn't counted. At a charge of +3, some of the holes are in a bond between the host's own O atoms. In r²SCAN the lowest such bond that we found in the perfect crystal, calculated likewise, has its own level (+2/0) 0.42 eV above the valence-band top. The defect's state in r²SCAN lies about as low as it would with such holes in such bonds far away, so they are taken as the host's, and that method counts no charge from +3 up. Whether a charge more positive than 0 is stable isn't known, since that turns on an energy that this method can't give. The hybrid started only from its structures, so a level beside a charge of +1 isn't settled here either.", "At a charge of +3, some of the holes are in a bond between the host's own O atoms. In DD-RSH-CAM the lowest such bond that we found in the perfect crystal, calculated likewise, has its own level (+2/0) 1.29 eV above the valence-band top. The defect's state in DD-RSH-CAM lies only 0.08 eV lower than it would with such holes in such bonds far away, so they are taken as the host's, and that method counts no charge from +3 up. Whether a charge more positive than +1 is stable isn't known.", "At each structure's end our DFT code searched for a lower electronic state, with the net spin free. The atoms were held in that search, so it can miss a state that is lower only once they have moved. For the states that count it found none more than 0.03 eV lower.", "With r²SCAN, VASP also relaxed the states that are stable or nearly so in a larger supercell, of 144 atoms whose images lie 12.4 Å apart, and corrected them likewise. That changed their energies by +0.16 eV at +4, +0.33 eV at +3, +0.18 eV at +2, +0.08 eV at +1, +0.09 eV at 0, +0.10 eV at −1 and +0.08 eV at −2. DD-RSH-CAM wasn't run in that cell, and its energies at those charges are given the same changes. A still larger cell might move a level by up to as much again, either way. Any other charge takes the change of the nearest one that was repeated.", "As the Fermi level rises through the gap, the defect's charge seems to go from +4 to +3, then +1, then 0, then −2. (+4/+3) isn't settled, and came out 1.27 eV above the valence-band top and 5.25 eV below the conduction-band bottom. (+3/+1) isn't settled, and came out 1.33 eV above the valence-band top and 5.19 eV below the conduction-band bottom. It takes more than one electron at once, but there the charge +2 lies 0.09 eV higher, so near that a negative U isn't shown. (+1/0) isn't settled, and came out 1.63 eV above the valence-band top and 4.90 eV below the conduction-band bottom. (0/−2) lies 5.50 eV above the valence-band top and 1.03 eV below the conduction-band bottom. It takes more than one electron at once, but there the charge −1 lies 0.02 eV higher, so near that a negative U isn't shown.", "That puts (+4/+3) 5.11 eV, (+3/+1) 4.95 eV, (+1/0) 4.56 eV, (0/−1) 1.03 eV and (−1/−2) 0.82 eV below HSE06's conduction-band bottom. Not all of that study's levels are settled.", "At a charge of 0, it has 3 O at 1.25 to 1.28 Å, where Hf had 7 O at 2.05 to 2.26 Å (of which 4 O are now 3.15 to 3.43 Å away), and lies 1.3 Å off the site. At a charge of +1, with one unpaired electron and 75% of the atoms' spin on one O, it has 3 O at 1.26 to 1.28 Å, where Hf had 7 O at 2.05 to 2.26 Å (of which 4 O are now 3.13 to 3.43 Å away), and lies 1.3 Å off the site. At a charge of −2, it has 2 O at 1.31 to 1.34 Å, where Hf had 7 O at 2.05 to 2.26 Å (of which 5 O are now 2.46 to 3.27 Å away), and lies 1.0 Å off the site. At a charge of +3, with one unpaired electron and 94% of the atoms' spin on two O, it has 3 O at 1.27 Å, where Hf had 7 O at 2.05 to 2.26 Å (of which 4 O are now 2.66 to 3.43 Å away), and lies 1.4 Å off the site, and one O atom has moved 1.3 Å off its site, and two O have formed a bond of 1.30 Å. At a charge of +4, it has 3 O at 1.25 to 1.28 Å, where Hf had 7 O at 2.05 to 2.26 Å (of which 4 O are now 2.36 to 3.27 Å away), and lies 1.3 Å off the site, and one O atom has moved 1.8 Å off its site, and two O have formed a bond of 1.39 Å.", "The defect's own relaxation in DD-RSH-CAM gained 0.24 eV at +4, 0.30 eV at +3, 0.20 eV at +2, 0.20 eV at +1, 0.14 eV at 0, 0.07 eV at −1 and 0.10 eV at −2.", "The following capture's numbers are only for information, and aren't settled, since its level isn't. At a charge of +1 the defect can capture an electron from the conduction-band bottom, which frees 4.90 eV. The atoms then move, by 2.9 amu^½ Å in mass-weighted distance, and give 1.54 eV to phonons, so the emission peaks at 3.36 eV. Of that relaxation, 0.29 eV is the correction for the cell's size, mostly for the ions' polarisation beyond it. The motion and its forces are only those within the cell. By the forces that set off that motion, the phonons' mean energy is 60 meV, and so the Huang–Rhys factor is 26. That makes the band 0.72 eV wide at half its height in the cold, and 0.79 eV at 300 K. The two states' parabolas cross 1.8 eV up, which is the classical barrier to capture without light. Any error in DD-RSH-CAM's gap passes into these energies.", "The search can miss holes that are trapped on separate anions, and the hybrid was given a further start for them only where its notes say so, on one choice of atoms. So a state with several holes may lie lower than any here, by some tenths of an eV or more, which would move or add levels on the valence band's side.", "This C has no valence electron left to give once the defect's charge is 0, so at +4 the further holes are on the host's atoms."]}, "run_times": ["HSE06 single point, with a search for lower states, in our DFT code, 2 runs (72 atoms): 151 to 983 s each on 8 vCPUs (AMD EPYC, Intel Xeon).", "HSE06 relaxation, with a search for lower states, in our DFT code, 8 runs (72 atoms): 554 to 1,816 s each on 8 vCPUs (AMD EPYC, Intel Xeon).", "HSE06 band edges of the host in our DFT code (12 atoms): 26 s on 16 vCPUs (AMD EPYC).", "HSE06 relaxation of the host's own cell in our DFT code (12 atoms): 180 s on 8 vCPUs (Intel Xeon).", "HSE06 band edges of the host in our DFT code (12 atoms): 40 s on 8 vCPUs (AMD EPYC).", "DD-RSH-CAM single point, with a search for lower states, in our DFT code, 2 runs (72 atoms): 282 to 893 s each on 8 vCPUs (AMD EPYC).", "DD-RSH-CAM relaxation, with a search for lower states, in our DFT code, 8 runs (72 atoms): 1,146 to 3,466 s each on 8 vCPUs (AMD EPYC, Intel Xeon).", "DD-RSH-CAM band edges of the host in our DFT code (12 atoms): 32 s on 16 vCPUs (AMD EPYC).", "DD-RSH-CAM relaxation of the host's own cell in our DFT code (12 atoms): 278 s on 8 vCPUs (Intel Xeon).", "DD-RSH-CAM band edges of the host in our DFT code (12 atoms): 132 s on 8 vCPUs (AMD EPYC).", "HSE06 single point of a reference in our DFT code, 2 runs (2 to 4 atoms): 24 to 61 s each on 8 vCPUs (AMD EPYC).", "r²SCAN single point, with a search for lower states, in our DFT code, 7 runs (72 atoms): 66 to 158 s each on 8 vCPUs (AMD EPYC, Intel Xeon).", "r²SCAN single point of a reference in our DFT code, 2 runs (2 to 4 atoms): 4 to 7 s each on 8 vCPUs (AMD EPYC).", "G₀W₀ of the host in our DFT code (12 atoms): 14 s on 16 vCPUs (AMD EPYC).", "G₀W₀ of a doped supercell in our DFT code, 4 runs (72 atoms): 115 to 121 s each on 16 vCPUs (Intel Xeon)."]}